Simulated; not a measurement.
{"formula": "MgHfN2", "space_group": "I4_1/amd", "property": "point defect", "of": {"defect": "interstitial H"}, "method": {"name": "DD-RSH-CAM supercell at one k-point, with the atoms held where r²SCAN left them after a search in PBEsol, and corrected for its size", "program": "VASP 6.6.1, with our DFT code for the band gap and the permittivities, and pydefect 0.10.1 for the correction", "known_error": "Hydrogen's levels were 0.13 eV from measured ones on average in eight semiconductors."}, "notes": ["Charges from +1 to −1 were calculated, in a supercell of 80 atoms whose images lie 9.9 Å apart. There, at one mean-value k-point, away from Γ, VASP relaxed ten defect structures with PBEsol, and then, with r²SCAN, the best at each charge that the defect held. A relaxation stops, often at its first step in the second functional, once it is predicted to gain under 4 meV more in the first or 8 meV in the second, and that gain is counted. One that runs out of steps may have up to 50 meV left. The size correction (after Kumagai and Oba) uses a static permittivity of 38 to 46 by axis.", "Only its likeliest places were calculated, so a lower one may have been missed. Only the nearest neighbours are listed, so longer bonds may be left out.", "A shallow level's depth isn't the hybrid's own, since the model takes its mass and permittivity from the study in r²SCAN.", "The remaining notes are on the crystal's structure and ground state.", "The gap in r²SCAN is typically 20 to 30% too narrow, by our tests."], "caution": "Some of these results are doubtful; see the notes after them.", "structure": {"origin_choice": 2, "cell": {"a": 4.418, "c": 9.142}, "sites": [["Mg", "4a", 0, 0.75, 0.125], ["Hf", "4b", 0, 0.25, 0.375], ["N", "8e", 0, 0.25, 0.1353]], "relaxed_in": "r²SCAN", "starting_structure": "a calculated one from the Open Quantum Materials Database"}, "values": {"host_band_gap_eV": 2.01, "stable_charges": [1, 0], "transition_levels": [{"charges": "+1/0", "above_valence_band_eV": 2.01, "below_conduction_band_eV": 0.0, "kind": "shallow donor"}]}, "ground_state": {"method": "r²SCAN", "program": "our DFT code", "energy_above_hull_meV_per_atom": 0, "magnetic_order": "none"}, "notes_on_the_results": {"notes": ["VASP then ran DD-RSH-CAM on two of the defect's structures and on the perfect cell, with the atoms held. Those are the states that were stable in r²SCAN or might become so, and the hybrid hasn't tested any other charge. The valence-band top is the perfect cell's highest level, moved by r²SCAN's step from its k-point to the true top, and the gap of 2.0 eV is DD-RSH-CAM's by our DFT code. These values leave out spin–orbit coupling, which narrows the ground state's gap by 0.06 eV. DD-RSH-CAM's share of exact exchange falls from 100% at short range to 13% at long range, which is the inverse of the crystal's electronic permittivity, and is half way between at 0.3 Å. Where a band edge is made of d levels whose shell isn't full, DD-RSH-CAM's gap can be far too wide: by 1 to 3 eV in the monoxides from MnO to NiO (Liu et al., 2020, J. Phys.: Condens. Matter 32, 015502). In our tests it is 0.7 eV too wide in TiO₂, whose shell is empty, and in LiCoO₂, whose cobalt has no moment, it is 6.5 eV where HSE06 gives 4.2.", "As the Fermi level rises through the gap, the defect's charge goes from +1 to 0. (+1/0) is shallow: no deeper state of its electron was found, and a hydrogen-like model with a calculated band mass of 0.28 free-electron masses binds it by under 0.01 eV. No negative state was found to be stable in the gap.", "Counting from the valence-band top, the study from r²SCAN's energies, in HSE06's gap of 1.8 eV, has (+1/0) shallow, under 0.01 eV from the conduction-band bottom by a hydrogen-like model.", "At a charge of +1, it has 1 N at 1.02 Å.", "In DD-RSH-CAM some of the charge is in a band at a charge of 0, so that state is left out.", "These further numbers aren't settled. A state at a charge of 0 isn't counted, since some of the charge is in a band. If it is counted, then by DD-RSH-CAM's own states, at +1 and 0, (+1/0) lies 0.51 eV inside the conduction band. The energy of so spread an electron depends on the cell. At its one k-point, the perfect crystal's lowest empty level lies 0.82 eV above the conduction-band bottom, and the electron gains up to 0.25 eV by exchange with itself."]}, "run_times": {"this_property": ["Our DFT code, r²SCAN DFPT permittivity and Born charges with their ground state (8 atoms, 245 k-points, further k-points of its own for the field's response): 18 s on 16 vCPUs (Intel Xeon).", "Our DFT code, RPA@r²SCAN dielectric matrix at one q-point with its ground state (8 atoms, 9 k-points, 801 empty bands, 150 eV screening cutoff): 7 s on 4 vCPUs (AMD EPYC).", "Our DFT code, DD-RSH-CAM single point (8 atoms, 6×6×6 k-mesh): 25 s on 16 vCPUs (AMD EPYC).", "Our DFT code, r²SCAN single point (8 atoms, 5×5×5 k-mesh): 7 s on 4 vCPUs (AMD EPYC).", "Our DFT code, HSE06 single point (8 atoms, 6×6×6 k-mesh): 21 s on 16 vCPUs (AMD EPYC).", "Our DFT code, r²SCAN single point with band energies (8 atoms, 245 k-points, bands at 4 k-points): 7 s on 4 vCPUs (AMD EPYC).", "Our DFT code, r²SCAN DFPT Γ-point phonons, permittivity and Born charges with their ground state (8 atoms, 245 k-points, further k-points of its own for the field's response): 14 s on 16 vCPUs (AMD EPYC).", "pydefect, finite-size charge corrections, 11 runs: 2 to 3 s each on 4 vCPUs, summing to 23 s.", "Its runs, timed or not, include those on the perfect crystal, and the semilocal search for the defect's structures."]}}